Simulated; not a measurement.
{"formula": "LaScMgZn", "space_group": "P4mm", "property": "relaxed structure and formation energy", "method": {"name": "r²SCAN", "program": "our DFT code", "known_error": "On alloys and other crystals with few anions or none in our tests, it missed measured formation enthalpies by 0.05 eV per atom and volumes by 1.5% on average. Its competing phases and elements may have used any of our builds. Put on one zero, their energies agreed within 0.13 meV per atom in nine of ten, but about one magnetic run in fifty ended in another state."}, "notes": ["A learned potential took the relaxation's first steps, and DFT finished it. No distortion of lower symmetry was looked for, except any that an order of spins or orbitals brings, so the crystal may be unstable against one.", "The hull is built from a list of measured and predicted phases of these elements, in the same method. Most of those were relaxed by a learned potential and then loosely by DFT, which in a few left the potential's cell as it was.", "In our tests the cohesive energies of 22 transition metals missed by 0.4 eV per atom on average, and a compound carries its elements' errors in proportion.", "The states at the Fermi level are averaged over about 0.1 eV.", "Our list of phases has no other structure of this formula, so none was compared."], "caution": "Some of these results are doubtful; see the notes after them.", "structure": {"cell": {"a": 3.548, "c": 7.841}, "sites": [["La", "1a", 0, 0, 0], ["Sc", "1a", 0, 0, 0.4424], ["Mg", "1b", 0.5, 0.5, 0.6853], ["Zn", "1b", 0.5, 0.5, 0.2716]], "relaxed_in": "r²SCAN", "before_relaxation": {"source": "a calculated one from the Alexandria database", "space_group": "P4mm", "cell": {"a": 3.545, "c": 7.866}, "sites": [["La", "1a", 0, 0, 0], ["Sc", "1a", 0, 0, 0.4464], ["Mg", "1b", 0.5, 0.5, 0.6904], ["Zn", "1b", 0.5, 0.5, 0.2702]]}}, "values": {"formation_energy_eV_per_atom": -0.206, "energy_above_hull_meV_per_atom": 60, "cohesive_energy_eV_per_atom": 2.99, "band_gap_eV": 0.0, "states_at_fermi_level_per_eV_per_atom": 0.88, "unenhanced_sommerfeld_coefficient_mJ_per_K2_per_mol_of_atoms": 2.06, "density_g_per_cm3": 4.6, "volume_Å3_per_atom": 24.68, "magnetic_order": "ferromagnetic", "kind_of_order_is_decided_in_this_method": false, "net_moment_μB_per_formula_unit": 0.28, "dimensions_of_bonding": 3, "is_polar": true, "nearest_neighbours_Å": {"Sc–Zn": 2.84, "Sc–Mg": 3.15, "La–Zn": 3.29}, "neighbours": {"La": "4 Zn at 3.29 Å, 1 Sc at 3.47 Å, 4 Mg at 3.52 Å and 4 La at 3.55 Å", "Sc": "4 Zn at 2.84 Å, 4 Mg at 3.15 Å, 1 La at 3.47 Å and 4 Sc at 3.55 Å", "Mg": "4 Sc at 3.15 Å, 1 Zn at 3.24 Å, 4 La at 3.52 Å and 4 Mg at 3.55 Å", "Zn": "4 Sc at 2.84 Å, 1 Mg at 3.24 Å and 4 La at 3.29 Å"}, "shortest_distances_of_other_pairs_Å": {"Zn–Zn": 3.55}, "lowest_mixture_of_other_formulas": [{"formula": "LaMg", "space_group": "Pm-3m", "share_of_atoms": 0.5, "formation_energy_eV_per_atom": -0.125, "structure_is_from": "the Materials Project"}, {"formula": "ScZn", "space_group": "Pm-3m", "share_of_atoms": 0.5, "formation_energy_eV_per_atom": -0.407, "structure_is_from": "the Materials Project"}], "energy_above_that_mixture_meV_per_atom": 60}, "repeats": [{"of": "relaxation and ground state", "report": ["VASP relaxed LaScMgZn again in r²SCAN, from our DFT code's structure but with its own starting spins, with VASP's own PAW files and energies of the elements. Our DFT code's values are in brackets.", "It has space group P4mm, with a = 3.548 Å (3.548 Å), c = 7.829 Å (7.841 Å), and no atom shifted by more than 0.005 Å within the cell.", "Formation energy: −0.209 eV per atom (−0.206).", "Volume: 24.64 Å³ per atom (24.68).", "Gap: 0.00 eV (0.00).", "Net moment: 0.28 μB per formula unit (0.28).", "Largest site moment: 0.17 μB (0.17).", "Magnetism: undecided, since a rougher run with opposed spins, which are slight within the atomic spheres, ended near or below parallel spins and wasn't followed up. The results here are for the lowest of the other states, which is ferromagnetic, with a net moment of 0.28 μB per formula unit (μ₀M = 0.033 T). The moments within atomic spheres, whose radii are about 0.4 of each atom's shortest bond and so grow with it, are La 0.17, Sc −0.04 μB. DFT often gives a metal weak moments that the real one lacks, so these may not be real.", "No state is clearly lower than this one, of those found from seven collinear starts. On the structure relaxed from parallel spins, rougher runs with fewer k-points give the states these energies in meV per La: parallel, 0; no moments, +5.9. With each relaxed and with the full k-points, the best other state lies 6.0 meV per La higher. One rougher run, whose opposed spins are slight within the atomic spheres, ended 1.7 meV per La above parallel spins, and isn't counted among the other states. So parallel spins may lead by less or not at all, and no lead is counted."], "run_times": {"this_calculation": ["The learned potential PET-OMat, finite-difference Hessian to precondition DFT's relaxation, 3 runs (4 atoms): 11 to 15 s each on 4 vCPUs, summing to 37 s."]}}], "notes_on_the_results": {"notes": ["The formation energy is relative to double hcp La, hcp Sc (ferromagnetic in r²SCAN, unlike the real metal; the moments lower that metal by about 40 meV per Sc atom), hcp Mg and hcp Zn.", "The magnetic order is undecided, since a rougher run with opposed spins, which are slight within the atomic spheres, ended near or below parallel spins and wasn't followed up. DFT often gives a metal weak moments that the real one lacks, so this one's may not be real."]}, "run_times": {"relaxation_and_ground_state": ["The learned potential PET-MAD, first guess at the structure, which DFT may not use (4 atoms): 14 s on 4 vCPUs (AMD EPYC).", "Our DFT code, r²SCAN single point, 11 runs: from 8 s (4 atoms, 294 k-points, light settings) to 42 s (8 atoms, 192 k-points, spin-polarised, light settings) on 4 vCPUs (AMD EPYC), summing to 4.3 min.", "Our DFT code, r²SCAN relaxation (4 atoms, 384 k-points, spin-polarised, 6 steps): 59 s on 4 vCPUs (AMD EPYC).", "Our DFT code, r²SCAN relaxation, 2 runs (4 atoms, 2,028 k-points): 24 s (6 steps) and 62 s (spin-polarised, 5 steps) on 16 vCPUs (AMD EPYC).", "Our DFT code, r²SCAN single point with band energies (4 atoms, 2,028 k-points, bands at 214 k-points, spin-polarised): 27 s on 16 vCPUs (AMD EPYC).", "Together these used 52 vCPU-minutes."]}}